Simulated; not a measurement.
{"formula": "Ba2CuO2Br", "space_group": "R-3m", "property": "electronic permittivity and Born charges", "method": {"name": "HSE06 perturbation theory, with the ions held, on the structure from r²SCAN+rVV10", "program": "dft", "known_error": "In our tests of HSE06 on 19 crystals without moments, the electronic permittivity was typically 2% from the measured one, and at worst 35% too low."}, "notes": ["The indices and the reflectance, at normal incidence, hold well below the gap and above the vibrations, and the polarisability is by Clausius and Mossotti's relation. A single permittivity is a mean over directions, and the single index and the reflectance follow from the mean electronic permittivity. The principal indices are listed lowest first, and the birefringence is their spread.", "Tensors have x along a and y in the plane of a and b, and a Born tensor is that of the atom at its site's listed position, with a row for each direction of the field.", "The structure's stability wasn't tested in HSE06.", "The remaining notes are on the crystal's structure and ground state.", "r²SCAN+rVV10 puts Cu's and Ag's filled d levels too high, so such a compound's gap is typically 0.8 to 1.5 eV too narrow, and can close."], "values": {"electronic_permittivity": 3.39, "refractive_index": 1.84, "principal_refractive_indices": [1.802, 1.86, 1.86], "birefringence": 0.059, "reflectance_below_the_gap": 0.088, "electronic_polarisability_Å3_per_formula_unit": 16.3, "electronic_permittivity_tensor": [[3.46, 0, 0], [0, 3.46, 0], [0, 0, 3.25]], "born_charges_e": [{"site": "Ba", "mean": 2.62, "tensor": [[2.84, 0, 0], [0, 2.84, 0], [0, 0, 2.17]]}, {"site": "Cu", "mean": 0.09, "tensor": [[-0.57, 0, 0], [0, -0.57, 0], [0, 0, 1.4]]}, {"site": "O", "mean": -2.02, "tensor": [[-1.97, 0, 0], [0, -1.97, 0], [0, 0, -2.13]]}, {"site": "Br", "mean": -1.28, "tensor": [[-1.18, 0, 0], [0, -1.18, 0], [0, 0, -1.47]]}]}, "structure": {"cell": {"a": 4.287, "c": 29.032}, "sites": [["Ba", "6c", 0, 0, 0.2484], ["Cu", "3a", 0, 0, 0], ["O", "6c", 0, 0, 0.0615], ["Br", "3b", 0, 0, 0.5]], "relaxed_in": "r²SCAN+rVV10", "starting_structure": "a measured one from the Crystallography Open Database"}, "ground_state": {"method": "r²SCAN+rVV10", "program": "dft", "energy_above_hull_meV_per_atom": 0, "magnetic_order": "none"}, "run_times": {"this_property": ["HSE06 single point (6 atoms, 32 k-points): 8 s on 16 vCPUs (AMD EPYC).", "HSE06 DFPT permittivity and Born charges with their ground state (6 atoms, 32 k-points, further k-points of its own for the field's response): 24 s on 16 vCPUs (AMD EPYC).", "Together these used 8.5 vCPU-minutes."]}}